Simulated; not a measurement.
{"formula": "HfZrAu", "space_group": "I4mm", "property": "electric field gradients and quadrupole couplings", "method": {"name": "r²SCAN", "program": "dft", "known_error": "These runs use's own PAW data, which differ from the ground state's."}, "notes": ["The gradients are for atoms at rest. Vzz is the tensor's principal value of largest size. A coupling is the size of eQVzz/h, for the isotope's tabulated quadrupole moment Q (Stone, IAEA, INDC(NDS)-0833, 2021).", "Spin–orbit coupling is left out, which can move the gradients at and beside Hf and Au. In our tests it moved some heavy elements' by next to nothing, and Bi's in Bi₂Se₃ by over half."], "caution": "Some of these results are doubtful; see the notes after them.", "structure": {"cell": {"a": 3.265, "c": 11.676}, "sites": [["Hf", "2a", 0, 0, 0], ["Zr", "2a", 0, 0, 0.3218], ["Au", "2a", 0, 0, 0.6512]], "relaxed_in": "r²SCAN", "starting_structure": "a calculated one from the Open Quantum Materials Database"}, "values": {"sites": {"Hf": {"Vzz_1e21_V_per_m2": 2.83, "asymmetry": 0.0, "isotope": "177Hf", "quadrupole_coupling_size_MHz": 230, "highest_NQR_line_MHz": 49.4}, "Zr": {"Vzz_1e21_V_per_m2": 0.2, "asymmetry": 0.0, "isotope": "91Zr", "quadrupole_coupling_size_MHz": 0.869, "highest_NQR_line_MHz": 0.261}, "Au": {"Vzz_1e21_V_per_m2": -23.5, "asymmetry": 0.0, "Vzz_axis": "along c", "isotope": "197Au", "quadrupole_coupling_size_MHz": 311, "highest_NQR_line_MHz": 156}}}, "ground_state": {"method": "r²SCAN", "program": "dft", "energy_above_hull_meV_per_atom": 0, "magnetic_order": "none"}, "notes_on_the_results": {"notes": ["By Löwdin's projections in the DFT code, Au's d orbitals hold 9.55 electrons, and dxy + dx²−y² − (dxz + dyz)/2 − dz² is 0.00, with z along the axis of Vzz. These counts move charge from anions to cations, so they compare only between sites with like neighbours, and to about 0.03 electron. A positive imbalance makes Vzz more positive, but uneven p orbitals, which aren't counted, often outweigh it.", "The gradient at Au is less sure than the known error says. Those of linear gold(I) were 11 to 38% too small, and those of square-planar gold(III) up to 1.9 mm/s off, most of all where the measured one is near zero.", "At Hf and Zr, a coarser mesh of k-points may change the gradient by up to a quarter, or by 0.04 × 10²¹ V/m² where it is small."]}, "run_times": {"this_property": ["r²SCAN single point with electric field gradients (3 atoms, 18,000 k-points): 68 s on 4 vCPUs (Intel Xeon).", "r²SCAN single point with electric field gradients on a coarser k-mesh as a check (3 atoms, 6,561 k-points): 52 s on 4 vCPUs (Intel Xeon).", "r²SCAN single point (3 atoms, 3,200 k-points): 28 s on 4 vCPUs (AMD EPYC).", "Together these used 9.9 vCPU-minutes."]}}